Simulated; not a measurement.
{"formula": "SrGa2Al2", "space_group": "I4/mmm", "property": "orbital make-up of the electronic states", "method": {"name": "r²SCAN, with Löwdin's projections of the states", "program": "our DFT code", "known_error": "In our tests on 61 crystals, our DFT code and VASP agreed within 0.05 eV on a centre and 1 point on a share nine times in ten, but another choice of orbitals often changes a share by 10 to 60% of itself, and typically moves a centre by 0.1 eV, or by 0.3 for an early metal's d and 0.7 for a metal's p."}, "notes": ["Our DFT code projects the states on free atoms' orbitals, made orthogonal by Löwdin's method, and our own script averages over energy, so counts and shares are approximate.", "A shell's centre is the mean energy of the middle 80% of its filled states, over all its element's atoms, and its marks are the means around their 10% and 90% points. Its count includes its share of the bonds, so a formally empty shell has one too.", "Energies are from the Fermi level, and states are counted down to −17 eV. A shell may have gaps between its marks, so its centre is a mean and needn't be a level. Weight in a distant band can pull a mark far out, and the centre too.", "Densities of states are of both spins, and are converged to about 5%, except beside narrow peaks and in dips. Those at the Fermi level are averaged over about 0.1 eV, so beside a steep edge they take in its tail.", "The rest of the states lies in shells that aren't named, such as most elements' outer s, or in no orbital, as between the atoms. Most metals' empty p shells aren't projected on, so their neighbours' counts and shares take in part of that weight.", "The empty d shell of Sr is projected on for the shares, and not for the counts.", "The d shell of Sr is wide enough to take in part of the neighbours' states, so its weight at the Fermi level can be too high."], "caution": "The crystal's structure or ground state is in some doubt; see the notes after the results.", "structure": {"cell": {"a": 4.483, "c": 10.816}, "sites": [["Sr", "2a", 0, 0, 0], ["Ga", "4d", 0, 0.5, 0.25], ["Al", "4e", 0, 0, 0.3793]], "relaxed_in": "r²SCAN", "starting_structure": "a calculated one from the Alexandria database"}, "values": {"filled_shells": {"Ga 4s": {"electrons_per_atom": 1.1, "centre_eV": -6.34, "lower_mark_eV": -9.4, "upper_mark_eV": -1.8}, "Ga 4p": {"electrons_per_atom": 2.3, "centre_eV": -3.18, "lower_mark_eV": -7.5, "upper_mark_eV": -0.8}, "Al 3p": {"electrons_per_atom": 2.3, "centre_eV": -3.14, "lower_mark_eV": -7.5, "upper_mark_eV": -0.8}}, "states_at_the_fermi_level_per_eV_per_atom": 0.22, "mean_states_per_eV_per_atom_in_ranges_from_the_fermi_level": {"−1.5 to 0 eV": 0.35, "−0.3 to 0 eV": 0.22, "0 to 0.3 eV": 0.21, "0 to 1.5 eV": 0.34}, "shares_at_the_fermi_level_percent": {"Al 3p": 35, "Ga 4p": 35, "Sr 4d": 14, "Ga 4s": 11, "the rest": 5}, "states_at_the_fermi_level_per_eV_per_atom_of_its_element": {"Sr 4d": 0.16, "Ga 4s": 0.06, "Ga 4p": 0.19, "Al 3p": 0.19}}, "ground_state": {"method": "r²SCAN", "program": "our DFT code", "energy_above_hull_meV_per_atom": 68, "magnetic_order": "none"}, "notes_on_the_results": {"notes": ["Within 1.5 eV of the Fermi level the density of states, per eV and atom and averaged over about 0.1 eV, is highest (0.65) at +1.30 eV. Within 1.5 eV of the Fermi level it is lowest (0.20) at +0.05 eV.", "The remaining notes are on the crystal's structure and ground state.", "The crystal lies 68 meV per atom above another structure of this formula, one from the Materials Project in space group I4/mmm too but with its atoms arranged differently."]}, "run_times": {"this_property": ["Our DFT code, r²SCAN single point with density of states, 2 runs (5 atoms, 9×9×9 k-mesh, 16×16×16 k-mesh for the density of states): 18 to 20 s each on 4 vCPUs (AMD EPYC).", "Of these, the runs added for the analysis of the shells (methods run: r²SCAN) used 72 vCPU-seconds.", "Of these, the runs added for the analysis of the Fermi level (methods run: r²SCAN) used 80 vCPU-seconds.", "A calculation may also rest on runs that weren't added for it."]}}